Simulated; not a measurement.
{"formula": "Ba2GaNbO6", "space_group": "Fm-3m", "property": "point defect", "of": {"defect": "Ti on Nb's site"}, "method": {"name": "r²SCAN supercell at one k-point, searched from several starting structures in PBEsol, relaxed in VASP, given its energies by single points in our DFT code, corrected for its size, and set against HSE06's band edges", "program": "VASP 6.6.1 for the supercells' structures, with our DFT code for their energies, our DFT code for the band edges and the permittivity, and pydefect 0.10.1 for the correction", "known_error": "Twenty-four acceptors' levels were 0.26 eV from measured ones on average, and mostly too deep; formation energies were 0.5 eV off for Schottky and Frenkel pairs, nearly all in halides, and a like calculation of neutral oxygen vacancies was 0.8 eV off. All those tests but the oxygen vacancies' had VASP's energies for the supercells, and not our DFT code's. The cells weren't relaxed again in our DFT code, which would usually change the energies only slightly."}, "notes": ["Where Ti has a partly filled d or f shell, its levels are less sure, since r²SCAN misplaces such a shell.", "The remaining notes are on the crystal's structure and ground state.", "In a wide-gap oxide of Ti, V, Nb, Ta, Mo or W, the gap in r²SCAN is typically 0 to 15% below the measured edge of absorption, by our tests."], "caution": "Some of these results are doubtful; see the notes after them.", "structure": {"cell": {"a": 8.064}, "sites": [["Ba", "8c", 0.25, 0.25, 0.25], ["Ga", "4a", 0, 0, 0], ["Nb", "4b", 0.5, 0.5, 0.5], ["O", "24e", 0.2516, 0, 0]], "relaxed_in": "r²SCAN", "starting_structure": "a calculated one from the Alexandria database"}, "values": {"host_band_gap_eV": 4.81, "stable_charges": [1, 0, -1], "transition_levels": [{"charges": "+1/0", "above_valence_band_eV": null, "below_conduction_band_eV": null}, {"charges": "0/-1", "above_valence_band_eV": 0.87, "below_conduction_band_eV": 3.94}], "formation_energy_with_fermi_level_at_valence_band_top_eV": {"+2": null, "+1": null, "0": 1.51, "-1": 2.38}, "formation_energy_with_fermi_level_in_mid_gap_eV": -0.02, "growth_for_these_energies": {"favours_the_defect": "most", "chemical_potentials_from_elements_at_0_K_eV": {"Ti": -8.88, "Nb": -9.12}, "in_equilibrium_with": ["O₂ gas at 1000 K and 1 bar", "solid Ba₃Ga₄O₉ from the Materials Project", "solid Ba₂TiO₄ from the Materials Project", "solid BaTiO₃ from the Materials Project"]}, "unpaired_electrons": {"+1": null, "0": 1, "-1": 0}}, "ground_state": {"method": "r²SCAN", "program": "our DFT code", "energy_above_hull_meV_per_atom": 0, "magnetic_order": "none"}, "notes_on_the_results": {"notes": ["Charges from +3 to −1 were calculated, in a supercell of 60 atoms whose images lie 9.9 Å apart. There, at one mean-value k-point, away from Γ, VASP relaxed 16 defect structures with PBEsol, and then, with r²SCAN, the best at each charge that the defect held. A relaxation stops, often at its first step in the second functional, once it is predicted to gain under 4 meV more in the first or 8 meV in the second, and that gain is counted. One that runs out of steps may have up to 50 meV left. The size correction (after Kumagai and Oba) uses a static permittivity of 33.", "Aligned by the mean electrostatic potential, HSE06's valence-band top lies 0.77 eV below r²SCAN's, and its conduction-band bottom 0.34 eV above r²SCAN's, whose gap is 3.70 eV with the supercell's settings. Unless it is said below, a deep level stays put while those edges move, so its depth changes by that edge's shift.", "The formation energies and levels are from single points in our DFT code with r²SCAN, at the same k-point, on the structures that VASP relaxed: the perfect cell's and the defect's at charges of +2, +1, 0 and −1, and also as the trapped hole distorts it. The elements' energies are our DFT code's too, as the chemical potentials are. The structures, the spins, the orbitals that decide which states count and the relaxation that follows a capture are VASP's. So are r²SCAN's own gap and band edges above.", "At a charge of −1, it has 6 O at 1.98 to 2.01 Å, where Nb had 6 O at 2.00 Å. At a charge of 0, with one unpaired electron and 44% of the atoms' spin on four O, it has 6 O at 1.98 to 2.01 Å, where Nb had 6 O at 2.00 Å. At a charge of +1, it has 6 O at 1.84 to 2.01 Å, where Nb had 6 O at 2.00 Å, and lies 0.3 Å off the site, and one O atom has moved 0.8 Å off its site, and two O have formed a bond of 1.54 Å.", "The following capture's numbers are only for information, and aren't settled, since its level may in truth be shallow. At a charge of 0 the defect can capture an electron from the conduction-band bottom, which frees 3.94 eV. The atoms then move, by 1.2 amu^½ Å in mass-weighted distance, and give 0.45 eV to phonons, so the emission peaks at 3.49 eV. Of that relaxation, 0.34 eV is the correction for the cell's size, mostly for the ions' polarisation beyond it. The motion and its forces are only those within the cell. By the forces that set off that motion, the phonons' mean energy is 53 meV, and so the Huang–Rhys factor is 8.5. That makes the band 0.36 eV wide at half its height in the cold, and 0.42 eV at 300 K. The two states' parabolas cross 6.7 eV up, which is the classical barrier to capture without light. Any error in HSE06's gap passes into these energies.", "O₂ is taken as no richer than at 1000 K and 1 bar, and all else is at 0 K. With the Fermi level less than 2.43 eV below the conduction-band bottom its energy is below zero, so it would form until it had pushed the Fermi level back.", "At a charge of +2, where it isn't stable, the last carriers may be the band's own, which only so small a cell holds near the defect. The depth of the level (0/−1) is nearly all the valence-band top's move to HSE06's and the size correction, so it may in truth be shallow. The charge 0 is stable by only 0.04 eV, which is within this method's error, so it may not be stable at all. This Ti has no valence electron left to give once the defect's charge is −1, so at +1 the further holes are on the host's atoms. Only the nearest neighbours are listed, so longer bonds may be left out. In such a compound of Nb, HSE06's gap may be too wide as well as too narrow, and the levels' depths err with it. The edges' error also passes into the formation energies of charged states, and of those with a shallow or localised carrier.", "With two or more holes, this defect may have a lower structure than the search found, since two O atoms can then bond, and not every pair was tried. So the values that this is likeliest to change aren't given, and the others are for the structures that were found."]}, "run_times": {"this_property": ["Our DFT code, r²SCAN single point (10 atoms, 4×4×4 k-mesh): 5 s on 4 vCPUs (Intel Xeon).", "Our DFT code, HSE06 single point with band energies (10 atoms, 4×4×4 k-mesh, bands at 1 k-point): 11 s on 16 vCPUs (AMD EPYC).", "Our DFT code, r²SCAN single point with band energies (10 atoms, 5×5×5 k-mesh, bands at 4 k-points): 5 s on 4 vCPUs (Intel Xeon).", "Our DFT code, r²SCAN DFPT Γ-point phonons, permittivity and Born charges with their ground state (10 atoms, 4×4×4 k-mesh, further k-points of its own for the field's response): 54 s on 4 vCPUs (Intel Xeon).", "pydefect, finite-size charge corrections, 25 runs: 2 to 5 s each on 4 vCPUs, summing to 62 s.", "Our DFT code, r²SCAN single point, 6 runs (60 atoms, 1 k-point): from 42 s to 92 s (spin-polarised, charged cell) on 4 vCPUs (Intel Xeon), summing to 6.0 min.", "Our DFT code, r²SCAN single point with band energies (10 atoms, 5×5×5 k-mesh, bands at 16 k-points): 11 s on 4 vCPUs (Intel Xeon).", "Its runs, timed or not, include those on the perfect crystal, and any on an element, but not those behind its hull of competing phases."]}}